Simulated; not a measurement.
{"material": "amorphous Be₂Y₂O₅ on monolayer MoS₂", "family": "amorphous insulators on monolayer channels", "design": {"channel": "MoS2", "host": "Be", "guest": "Y", "share": 0.5, "nitrogen": 0}, "what": "one cell of amorphous Be₂Y₂O₅", "formula": "Be26Y26O65", "method": "Quenched from the melt with the learned potential PET-MAD, which also gave the vibrations, and relaxed with its cell in r²SCAN (our DFT code). The gap with vibrations is from one snapshot, so its difference from the gap at rest is noisy. A gap is at Γ. It passes over one filled level for every 20 anions, and up to as many empty ones that are spread over fewer than ten atoms. The optical permittivity is from r²SCAN in VASP.", "check_against_measurements": {"summary": "This method failed its check, against 20 barriers for holes by photoemission on MoS₂ and WS₂ of one or more layers. A change of insulator was 1.31 eV off (root mean square), where 0.5 was allowed and predicting no change gives 1.28. The values were 1.0 eV off, and the worst, one each of TiO₂ and ZnO, 2.5 eV. Three changes of channel on silica were 0.95 eV off, against 0.57. Six conduction edges by internal photoemission were from 0.4 eV too low to 1.4 eV too high. These figures are from before hydrogen was tethered to the anions in the melt. The channel's gap, which the barrier for electrons subtracts, is unchecked, as are the density, the permittivity and the bonds.", "properties": {}}, "caveats": ["By our own rule, a cell is partly crystallised if its cations' strongest Bragg peak is over half a perfect crystal's. Glassy ones have 0.15 to 0.4 of it, and some lie between.", "The hybrid's gaps of these glasses can miss those of real films by about 2 eV either way. Silica's is 9.9 eV against a measured 8.9 (Afanas'ev and Stesmans, 2000)."], "quench_ps": 14.4, "partly_crystallised": false, "density_g_cm3": 4.367, "optical_permittivity_zz": 3.501, "gap_ev": {"r2scan": 4.794, "hse06": 5.845, "dielectric_dependent_pbe0": 6.916, "dielectric_dependent_pbe0_with_vibrations": 6.698}, "cations": {"Be": {"anions_around": 3.538, "median_bond_angstrom": 1.593}, "Y": {"anions_around": 7.0, "median_bond_angstrom": 2.316}}, "largest_force_left_ev_angstrom": 0.024, "structure_from_learned_potential": {"lattice_angstrom": [[11.087, 0.0, 0.0], [0.0, 11.087, 0.0], [0.0, 0.0, 11.087]], "sites_fractional": [["O", 0.4895, 0.2757, 0.5879], ["Be", 0.4868, 0.7674, 0.8547], ["Y", 0.6221, 0.7162, 0.3891], ["O", 0.8597, 0.9416, 0.9317], ["Be", 0.0145, 0.0109, 0.6975], ["O", 0.6939, 0.0476, 0.3022], ["Y", 0.8306, 0.1245, 0.1721], ["Y", 0.9505, 0.2581, 0.7294], ["Y", 0.6599, 0.0044, 0.9222], ["Y", 0.4163, 0.5243, 0.8982], ["O", 0.2775, 0.3612, 0.9328], ["Be", 0.6321, 0.4288, 0.2855], ["O", 0.9988, 0.8764, 0.7475], ["Y", 0.5046, 0.9239, 0.6327], ["O", 0.1214, 0.368, 0.7536], ["O", 0.9926, 0.3913, 0.3733], ["Be", 0.4447, 0.4045, 0.6202], ["Be", 0.5722, 0.6315, 0.6421], ["O", 0.0923, 0.7984, 0.0052], ["Y", 0.1731, 0.4528, 0.583], ["O", 0.3141, 0.3027, 0.1734], ["O", 0.6847, 0.8918, 0.542], ["O", 0.4741, 0.0865, 0.2325], ["O", 0.7777, 0.7564, 0.2697], ["O", 0.9087, 0.1908, 0.3546], ["Y", 0.2515, 0.6831, 0.0886], ["O", 0.3418, 0.4175, 0.7142], ["O", 0.7635, 0.4112, 0.3723], ["Y", 0.0019, 0.5125, 0.2123], ["O", 0.0075, 0.1675, 0.0777], ["O", 0.9903, 0.6249, 0.8314], ["Y", 0.2565, 0.1754, 0.5478], ["O", 0.7006, 0.1816, 0.0365], ["O", 0.2934, 0.8017, 0.6499], ["O", 0.4046, 0.0401, 0.5012], ["O", 0.7094, 0.7521, 0.9754], ["Y", 0.0628, 0.9987, 0.9851], ["Be", 0.8755, 0.8747, 0.8082], ["Y", 0.0887, 0.4682, 0.912], ["O", 0.4935, 0.7305, 0.5638], ["Y", 0.6912, 0.3758, 0.573], ["Y", 0.3595, 0.4622, 0.317], ["Be", 0.5809, 0.9827, 0.2353], ["Be", 0.8843, 0.5917, 0.9131], ["O", 0.584, 0.9159, 0.0982], ["Be", 0.2523, 0.3651, 0.0676], ["Be", 0.2559, 0.3247, 0.7939], ["Y", 0.8187, 0.0261, 0.4664], ["O", 0.1079, 0.3833, 0.0971], ["O", 0.8829, 0.439, 0.5862], ["O", 0.1866, 0.5759, 0.2566], ["O", 0.769, 0.5565, 0.848], ["Be", 0.1096, 0.9828, 0.4495], ["O", 0.0848, 0.6323, 0.6025], ["O", 0.0662, 0.2557, 0.555], ["Be", 0.697, 0.684, 0.8486], ["Be", 0.8657, 0.3279, 0.3076], ["O", 0.9411, 0.9564, 0.1674], ["O", 0.3973, 0.5283, 0.1079], ["O", 0.7433, 0.2755, 0.7418], ["O", 0.5569, 0.6977, 0.1589], ["Be", 0.5363, 0.5569, 0.1636], ["Be", 0.3579, 0.701, 0.5647], ["O", 0.2909, 0.1839, 0.7531], ["Be", 0.7321, 0.1453, 0.6726], ["Be", 0.9846, 0.8891, 0.2774], ["O", 0.517, 0.8708, 0.3192], ["O", 0.7079, 0.1779, 0.5291], ["O", 0.7115, 0.6595, 0.5767], ["O", 0.5438, 0.5449, 0.3219], ["Y", 0.153, 0.763, 0.8073], ["O", 0.4772, 0.1162, 0.957], ["Y", 0.7353, 0.3845, 0.972], ["O", 0.2254, 0.0392, 0.1214], ["Be", 0.2225, 0.8914, 0.5745], ["Be", 0.4792, 0.8043, 0.2007], ["O", 0.5593, 0.6634, 0.7925], ["Y", 0.3755, 0.9529, 0.9982], ["Y", 0.1294, 0.6905, 0.4171], ["O", 0.064, 0.1062, 0.8027], ["O", 0.5085, 0.8994, 0.8304], ["Be", 0.6217, 0.7807, 0.0735], ["O", 0.2984, 0.6011, 0.4863], ["Be", 0.9725, 0.3012, 0.0561], ["Be", 0.888, 0.4718, 0.4439], ["O", 0.9849, 0.9294, 0.4092], ["Be", 0.7243, 0.7905, 0.6247], ["O", 0.9239, 0.6072, 0.4092], ["Be", 0.2027, 0.0826, 0.797], ["O", 0.539, 0.3189, 0.3059], ["O", 0.346, 0.8299, 0.1711], ["O", 0.8794, 0.0762, 0.6571], ["O", 0.2309, 0.9633, 0.8637], ["Y", 0.8865, 0.7847, 0.0782], ["O", 0.5413, 0.3664, 0.9159], ["O", 0.2784, 0.3463, 0.4519], ["Y", 0.4966, 0.2223, 0.7904], ["O", 0.0072, 0.7493, 0.2549], ["O", 0.9204, 0.5817, 0.0469], ["O", 0.9297, 0.341, 0.9247], ["O", 0.2115, 0.8657, 0.4363], ["Y", 0.5472, 0.1627, 0.4142], ["O", 0.8771, 0.3393, 0.1637], ["O", 0.3946, 0.7435, 0.9506], ["Be", 0.9973, 0.2652, 0.4392], ["O", 0.5433, 0.4977, 0.6148], ["O", 0.1765, 0.0911, 0.3774], ["Be", 0.8887, 0.7095, 0.3254], ["O", 0.6327, 0.4472, 0.1364], ["Y", 0.8961, 0.6205, 0.66], ["O", 0.1366, 0.0011, 0.5974], ["Y", 0.3299, 0.9709, 0.3082], ["O", 0.6234, 0.0737, 0.7334], ["Y", 0.5066, 0.2527, 0.1094], ["Y", 0.1524, 0.192, 0.2113], ["O", 0.2274, 0.6011, 0.9042], ["O", 0.7778, 0.7877, 0.753]]}, "structure_after_r2scan": {"lattice_angstrom": [[11.185, 0.192, -0.063], [0.192, 11.404, -0.228], [-0.063, -0.228, 10.697]], "sites_fractional": [["O", 0.4765, 0.2794, 0.5803], ["Be", 0.4794, 0.7631, 0.8438], ["Y", 0.6219, 0.7116, 0.3811], ["O", 0.86, 0.938, 0.9422], ["Be", 0.9804, 0.0198, 0.728], ["O", 0.7034, 0.0468, 0.3], ["Y", 0.8415, 0.1214, 0.1695], ["Y", 0.9489, 0.2635, 0.7305], ["Y", 0.6601, 0.9994, 0.923], ["Y", 0.4006, 0.5153, 0.8905], ["O", 0.2672, 0.3693, 0.9229], ["Be", 0.6259, 0.4265, 0.2859], ["O", 0.0051, 0.8899, 0.7579], ["Y", 0.5237, 0.9269, 0.6198], ["O", 0.1022, 0.3853, 0.7497], ["O", 0.9827, 0.392, 0.3852], ["Be", 0.4339, 0.4067, 0.6193], ["Be", 0.5698, 0.6282, 0.645], ["O", 0.1143, 0.8149, 0.0159], ["Y", 0.1495, 0.4459, 0.5665], ["O", 0.3214, 0.3087, 0.1582], ["O", 0.6944, 0.8779, 0.5251], ["O", 0.4851, 0.0828, 0.2269], ["O", 0.775, 0.7594, 0.239], ["O", 0.8985, 0.1964, 0.3598], ["Y", 0.2599, 0.6904, 0.0931], ["O", 0.3194, 0.415, 0.6974], ["O", 0.7516, 0.4077, 0.3759], ["Y", 0.0064, 0.5078, 0.228], ["O", 0.0181, 0.1705, 0.0881], ["O", 0.9669, 0.6594, 0.862], ["Y", 0.2706, 0.1861, 0.5389], ["O", 0.7024, 0.1744, 0.0331], ["O", 0.2695, 0.78, 0.6337], ["O", 0.4212, 0.0459, 0.4978], ["O", 0.7484, 0.7159, 0.9875], ["Y", 0.0784, 0.0098, 0.9854], ["Be", 0.8822, 0.8678, 0.8135], ["Y", 0.0663, 0.4841, 0.9211], ["O", 0.4889, 0.7277, 0.5685], ["Y", 0.6846, 0.3764, 0.5829], ["Y", 0.357, 0.4649, 0.3109], ["Be", 0.5946, 0.9784, 0.2333], ["Be", 0.8544, 0.6137, 0.9456], ["O", 0.6069, 0.8986, 0.0991], ["Be", 0.2421, 0.3594, 0.0573], ["Be", 0.2367, 0.3301, 0.7847], ["Y", 0.8198, 0.0289, 0.4699], ["O", 0.1058, 0.3792, 0.1002], ["O", 0.8699, 0.4405, 0.5919], ["O", 0.1834, 0.5874, 0.2595], ["O", 0.7704, 0.5381, 0.8534], ["Be", 0.1285, 0.9964, 0.4567], ["O", 0.0671, 0.6241, 0.6041], ["O", 0.0668, 0.2492, 0.5542], ["Be", 0.6817, 0.6466, 0.8769], ["Be", 0.8567, 0.3282, 0.3081], ["O", 0.9596, 0.9611, 0.1784], ["O", 0.4005, 0.5412, 0.1036], ["O", 0.7399, 0.278, 0.7536], ["O", 0.5714, 0.6904, 0.1544], ["Be", 0.5376, 0.5565, 0.1612], ["Be", 0.3578, 0.6884, 0.5636], ["O", 0.2762, 0.1898, 0.7476], ["Be", 0.7283, 0.1501, 0.6819], ["Be", 0.996, 0.9002, 0.2962], ["O", 0.5293, 0.8714, 0.3155], ["O", 0.7065, 0.1819, 0.5346], ["O", 0.7023, 0.6521, 0.5815], ["O", 0.5395, 0.5449, 0.3224], ["Y", 0.1596, 0.7642, 0.8113], ["O", 0.479, 0.1074, 0.9519], ["Y", 0.7344, 0.3657, 0.9653], ["O", 0.2395, 0.0476, 0.1168], ["Be", 0.2385, 0.893, 0.571], ["Be", 0.5067, 0.8135, 0.1747], ["O", 0.5597, 0.6532, 0.8085], ["Y", 0.3735, 0.9523, 0.9813], ["Y", 0.1359, 0.7029, 0.436], ["O", 0.0567, 0.1115, 0.8016], ["O", 0.5162, 0.8883, 0.8214], ["Be", 0.6834, 0.7577, 0.1155], ["O", 0.2973, 0.588, 0.486], ["Be", 0.9772, 0.2999, 0.0616], ["Be", 0.8675, 0.4755, 0.445], ["O", 0.9986, 0.9528, 0.43], ["Be", 0.7297, 0.7834, 0.6163], ["O", 0.8933, 0.6038, 0.3938], ["Be", 0.1911, 0.0709, 0.7561], ["O", 0.5348, 0.3211, 0.3062], ["O", 0.369, 0.8353, 0.1503], ["O", 0.8643, 0.0785, 0.6722], ["O", 0.2304, 0.9674, 0.8482], ["Y", 0.9267, 0.7913, 0.0735], ["O", 0.5275, 0.3564, 0.9111], ["O", 0.2523, 0.3395, 0.4148], ["Y", 0.4779, 0.2135, 0.787], ["O", 0.003, 0.7621, 0.28], ["O", 0.9307, 0.5806, 0.0666], ["O", 0.9319, 0.3358, 0.9272], ["O", 0.2214, 0.872, 0.4258], ["Y", 0.5527, 0.1659, 0.4085], ["O", 0.8732, 0.3363, 0.1634], ["O", 0.3636, 0.7488, 0.9115], ["Be", 0.9891, 0.2661, 0.4418], ["O", 0.531, 0.4966, 0.6271], ["O", 0.1897, 0.0909, 0.3749], ["Be", 0.8798, 0.7113, 0.3139], ["O", 0.6281, 0.4405, 0.1327], ["Y", 0.8847, 0.6169, 0.6802], ["O", 0.1819, 0.0137, 0.6057], ["Y", 0.3433, 0.9699, 0.3], ["O", 0.6201, 0.0747, 0.7303], ["Y", 0.5098, 0.2486, 0.1048], ["Y", 0.1709, 0.2036, 0.2195], ["O", 0.2124, 0.5977, 0.9145], ["O", 0.7907, 0.7973, 0.7395]]}, "run_times": ["r²SCAN and HSE06 on the channel in our DFT code, 2 runs (3 to 12 atoms): 8 to 30 s each on 16 vCPUs (AMD EPYC, Intel Xeon).", "melt, quench and vibrations of the glass with PET-MAD, 6 runs (117 atoms): 1,626 to 2,444 s each on 4 vCPUs (AMD EPYC).", "r²SCAN relaxation of the glass in our DFT code, 6 runs (117 atoms): 111 to 686 s each on 16 vCPUs (AMD EPYC, Intel Xeon).", "levels of the glass in our DFT code, once with HSE06 and twice with dielectric-dependent PBE0, 6 runs (117 atoms): 167 to 436 s each on 16 vCPUs (AMD EPYC, Intel Xeon).", "melt and quench of the film with PET-MAD, 16 runs (138 atoms): 2,258 to 4,412 s each on 4 vCPUs (AMD EPYC).", "relaxation of the sheet on the film with PET-MAD and D3, 16 runs (174 atoms): 532 to 714 s each on 4 vCPUs (AMD EPYC).", "r²SCAN+rVV10 relaxation of the stack in our DFT code, 16 runs (174 atoms): 68 to 179 s each on 16 vCPUs (AMD EPYC, Intel Xeon)."]}